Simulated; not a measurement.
{"material": "amorphous Hf₅₅Al₂₅Si₁₃Ti₇ oxide", "family": "amorphous high-κ oxides", "design": {"base": "Hf", "second": "Al", "second_percent": 25, "third": "Si", "third_percent": 13, "fourth": "Ti", "fourth_percent": 7, "nitrogen": 0}, "nominal_atomic_percent": {"Al": 8.7, "Hf": 19.13, "O": 65.22, "Si": 4.52, "Ti": 2.43}, "method": "One cell of this glass, which learned potentials quenched from the melt and DFT then relaxed. One cell's values scatter about the glass's. Springs kept the hot anions from pairing. So fast a quench leaves more disorder than a real glass has, and the composition may really crystallise or unmix. VASP then calculated the cells in r²SCAN+rVV10 at one k-point, without spin. A cell counts as relaxed if no force is over 0.15 eV/Å. A learned potential proposes how the ions follow a strain or a field, and directions in which it slides are pinned. That can leave one cell's modulus a fifth too high. The moduli are Voigt's averages, an upper bound. Neighbours are counted within 1.32 times the cation's usual distance to its three nearest anions, and their means are over the cations. The mean bond length averages each kind of bond's median. The formation energy is from the elements' crystals and molecules, whose runs had their own cutoff and k-meshes, with no correction. The electrons' responses are plain r²SCAN's. The spectrum is of independent electrons on a finer mesh, with the empty bands raised by HSE06's shift. Tauc's line is fitted where α is 30,000 to 200,000 per cm, and no gap is given where it ends well below the cells' lowest transitions. The index is at 633 nm, from ε∞ in a finite field, with that spectrum's dispersion.", "check_against_measurements": {"summary": "Against measurements on dense films and bulk glasses of oxides and oxynitrides, this method's mean error, and its root-mean-square error in a change, were: density 1% low and 5% (45 cases); Young's modulus 18% low and 21% (29 cases); index 1% high and 3% (34 cases); dielectric constant κ 3% low and 37% (76 cases); Tauc gap 13% low and 23% (31 cases, and 1 with no value). Over amorphous materials of all sorts, they were 1% high and 2% for 50 bond lengths, and 1% high and 13% for 53 coordination numbers. No formation energy or thermal conductivity was compared.", "properties": {"density": {"bar": "met", "least_change_taken_as_resolved": "12%"}, "Young's modulus": {"bar": "missed, with an error in a change of 21% (23% among films), against a bar of 11% and 64% for predicting no change", "least_change_taken_as_resolved": "26%"}, "refractive index": {"bar": "missed, with an error in a change of 4.1% among films, against a bar of 3.5% and 19% for predicting no change", "least_change_taken_as_resolved": "7%"}, "dielectric constant κ": {"bar": "missed, with an error in a change of 37% (45% among films), against a bar of 15% and 90% for predicting no change", "least_change_taken_as_resolved": "57%"}, "Tauc gap": {"bar": "missed, with an error in a change of 23%, against a bar of 9% and 39% for predicting no change", "least_change_taken_as_resolved": "26%"}, "mean bond length": {"bar": "missed, with an error in a change of 2.7% among films, against a bar of 2% and 22% for predicting no change", "least_change_taken_as_resolved": "4%"}, "mean coordination number": {"bar": "missed, with an error in a change of 13% (15% among films), against a bar of 10% and 69% for predicting no change", "least_change_taken_as_resolved": "17%"}}}, "atoms_in_the_cell": {"Al": 8, "Hf": 19, "O": 64, "Si": 5, "Ti": 2}, "density_g_per_cm3": 6.842, "youngs_modulus_gpa": 135.268, "mean_coordination": 5.529, "mean_bond_length_angstrom": 1.987, "formation_energy_ev_per_atom": -3.467, "static_dielectric_constant": 15.075, "refractive_index": 1.936, "tauc_gap_ev": 4.84, "bulk_modulus_gpa": 117.867, "shear_modulus_gpa": 51.679, "electronic_dielectric_constant": 3.653, "hse06_gap_between_levels_at_gamma_ev": 4.811, "failures": [], "structure_from_the_learned_potential": {"cubic_cell_side_angstrom": 10.61, "positions_angstrom": {"Al": [[9.1, 6.616, 0.798], [1.288, 10.554, 9.258], [8.396, 3.964, 3.622], [0.002, 7.934, 9.254], [4.807, 3.501, 7.49], [9.355, 1.692, 7.999], [5.341, 9.637, 9.693], [2.508, 7.79, 0.511]], "Hf": [[0.988, 5.721, 3.179], [7.379, 1.961, 5.664], [6.194, 8.184, 1.416], [4.017, 0.725, 7.174], [8.146, 2.703, 0.312], [2.859, 5.92, 5.812], [9.742, 9.458, 6.686], [8.769, 0.081, 3.337], [8.756, 10.071, 10.463], [8.582, 7.402, 3.869], [4.387, 6.536, 8.762], [3.228, 4.359, 0.038], [3.51, 7.893, 3.29], [3.702, 2.833, 4.416], [6.028, 5.007, 2.093], [2.959, 0.408, 1.627], [6.286, 8.702, 6.644], [6.217, 5.618, 5.618], [1.151, 3.173, 7.563]], "O": [[1.504, 8.466, 9.899], [6.937, 0.349, 4.313], [2.059, 7.064, 2.058], [7.877, 4.136, 9.594], [4.57, 1.088, 3.301], [5.168, 7.945, 10.074], [3.072, 6.347, 10.332], [6.404, 4.489, 7.451], [10.27, 9.722, 8.824], [10.178, 4.186, 3.511], [4.984, 3.91, 3.368], [6.288, 1.995, 0.429], [7.685, 2.476, 7.544], [5.418, 9.987, 8.023], [2.11, 1.962, 3.179], [7.354, 6.56, 1.09], [4.468, 6.793, 4.842], [1.929, 7.059, 4.467], [1.492, 0.328, 0.391], [4.019, 4.582, 8.732], [0.669, 2.411, 5.593], [5.788, 6.941, 7.32], [2.553, 9.75, 3.441], [4.958, 9.973, 5.548], [4.961, 6.798, 2.21], [7.431, 5.667, 3.694], [8.638, 5.454, 7.113], [0.54, 1.408, 8.336], [9.954, 6.478, 5.097], [6.856, 9.653, 0.012], [0.096, 0.549, 3.649], [9.343, 8.093, 10.494], [8.834, 0.651, 1.426], [3.0, 1.011, 5.437], [7.974, 8.986, 7.501], [2.755, 10.501, 8.329], [7.415, 3.848, 5.142], [5.352, 9.174, 3.11], [1.035, 9.683, 6.009], [10.083, 3.16, 0.609], [7.696, 3.765, 2.006], [1.518, 4.617, 1.348], [8.803, 2.119, 3.975], [9.725, 3.456, 7.951], [10.346, 7.408, 7.572], [9.859, 6.636, 2.396], [2.244, 4.412, 4.292], [4.404, 4.534, 5.961], [8.634, 1.177, 9.515], [1.44, 3.945, 9.523], [3.586, 2.372, 0.565], [4.454, 0.224, 0.002], [0.889, 5.155, 6.752], [5.355, 2.134, 6.01], [3.069, 2.737, 7.192], [5.123, 4.614, 0.453], [9.042, 0.727, 6.496], [4.931, 2.054, 8.726], [10.252, 5.748, 10.373], [7.054, 7.54, 5.195], [7.959, 8.845, 2.449], [3.052, 6.989, 7.457], [9.198, 9.172, 4.723], [3.519, 8.981, 1.33]], "Si": [[4.892, 1.789, 10.341], [5.363, 10.501, 4.042], [10.109, 6.043, 6.663], [0.399, 4.345, 0.131], [8.024, 4.1, 7.966]], "Ti": [[1.632, 0.083, 4.705], [0.36, 2.49, 3.89]]}}, "structure_relaxed_by_dft": {"cubic_cell_side_angstrom": 10.571, "positions_angstrom": {"Al": [[9.066, 6.599, 0.783], [1.26, 10.537, 9.251], [8.322, 3.964, 3.64], [0.002, 7.928, 9.21], [4.745, 3.42, 7.422], [9.315, 1.725, 7.971], [5.271, 9.527, 9.655], [2.551, 7.727, 0.484]], "Hf": [[0.987, 5.745, 3.227], [7.351, 1.951, 5.663], [6.152, 8.164, 1.412], [3.964, 0.665, 7.095], [8.126, 2.654, 0.357], [2.918, 5.9, 5.875], [9.71, 9.452, 6.648], [8.722, 0.098, 3.322], [8.688, 10.034, 10.41], [8.547, 7.389, 3.816], [4.728, 6.201, 8.861], [3.178, 4.35, 0.064], [3.533, 7.85, 3.306], [3.656, 2.838, 4.398], [5.985, 4.981, 2.009], [2.984, 0.409, 1.613], [6.251, 8.692, 6.618], [6.245, 5.657, 5.658], [1.16, 3.193, 7.558]], "O": [[1.484, 8.44, 9.904], [6.907, 0.323, 4.342], [2.093, 7.035, 2.066], [7.899, 4.147, 9.627], [4.561, 1.081, 3.261], [5.248, 7.822, 10.037], [3.114, 6.311, 10.242], [6.285, 4.527, 7.606], [10.231, 9.707, 8.779], [10.106, 4.198, 3.524], [4.8, 3.881, 3.144], [6.234, 2.044, 0.354], [7.627, 2.519, 7.533], [5.339, 9.906, 7.992], [2.092, 1.976, 3.142], [7.336, 6.539, 1.111], [4.517, 6.803, 4.9], [1.974, 7.049, 4.518], [1.485, 0.34, 0.415], [3.854, 4.365, 8.7], [0.635, 2.44, 5.581], [5.937, 6.926, 7.353], [2.539, 9.701, 3.362], [4.881, 9.909, 5.511], [4.957, 6.752, 2.245], [7.37, 5.647, 3.675], [8.55, 5.449, 7.061], [0.525, 1.44, 8.33], [9.927, 6.451, 5.054], [6.786, 9.647, 0.016], [0.082, 0.576, 3.593], [9.276, 8.063, 10.417], [8.735, 0.686, 1.409], [2.968, 0.976, 5.339], [7.929, 9.06, 7.471], [2.688, 10.474, 8.277], [7.334, 3.851, 5.168], [5.349, 9.129, 3.112], [1.038, 9.649, 5.972], [10.052, 3.114, 0.699], [7.625, 3.716, 2.03], [1.498, 4.616, 1.391], [8.729, 2.127, 3.98], [9.687, 3.485, 7.922], [10.268, 7.401, 7.536], [9.847, 6.638, 2.372], [2.214, 4.405, 4.313], [4.459, 4.489, 5.88], [8.583, 1.18, 9.466], [1.408, 3.898, 9.542], [3.599, 2.381, 0.547], [4.408, 0.207, 10.535], [0.887, 5.173, 6.764], [5.33, 2.094, 5.987], [3.031, 2.71, 6.998], [5.159, 4.827, 0.236], [9.026, 0.77, 6.463], [4.87, 1.966, 8.614], [10.196, 5.697, 10.346], [7.066, 7.555, 5.168], [7.944, 8.843, 2.41], [3.35, 6.776, 7.55], [9.192, 9.146, 4.681], [3.609, 8.909, 1.292]], "Si": [[4.849, 1.76, 10.233], [5.338, 10.463, 4.028], [10.054, 6.033, 6.629], [0.378, 4.311, 0.189], [7.98, 4.116, 7.995]], "Ti": [[1.603, 0.061, 4.627], [0.357, 2.523, 3.874]]}}, "run_times": ["melt and quench on the learned potential PET-MAD-S 1.6 (with VASP's single points, to correct its pressure), 6 runs (98 to 103 atoms): 6,176 to 6,814 s each on 4 vCPUs (AMD EPYC).", "r²SCAN+rVV10 relaxation in VASP, 6 runs (98 to 103 atoms): 300 to 1,279 s each on 16 vCPUs (AMD EPYC, Intel Xeon).", "r²SCAN response to a field in VASP, 4 runs (98 to 103 atoms): 1,317 to 3,556 s each on 16 vCPUs (AMD EPYC).", "r²SCAN+rVV10 force constants in VASP, 4 runs (98 to 103 atoms): 491 to 1,099 s each on 16 vCPUs (AMD EPYC, Intel Xeon).", "r²SCAN+rVV10 elastic constants in VASP, 6 runs (98 to 103 atoms): 1,276 to 3,622 s each on 16 vCPUs (AMD EPYC, Intel Xeon).", "HSE06 levels in VASP, 4 runs (98 to 103 atoms): 130 to 322 s each on 16 vCPUs (AMD EPYC, Intel Xeon).", "r²SCAN optical spectrum in VASP, 4 runs (98 to 103 atoms): 490 to 988 s each on 16 vCPUs (AMD EPYC, Intel Xeon)."]}